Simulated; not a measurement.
{"material": "amorphous SiO₂/largely crystalline HfO₂ with an oxide layer of 75% Sc and 25% Zr", "family": "dipole layers between amorphous silica and largely crystalline hafnia", "design": {"dopant": "Sc", "codopant": "Zr", "share": 25}, "added_cations_1e14_per_cm2": {"Sc": 5.44, "Zr": 1.81}, "method": "Learned potentials made this structure. NEP89 quenched the two films, and PET-MAD relaxed them, and then, with every mass set to 25 u, melted the middle of the stack at 5000 K, held it at 3200 K for 4.5 ps, cooled it to 1400 K in 9 ps and then to 100 K, and relaxed it. r²SCAN at 500 eV (PAW, Γ point, dipole correction) then relaxed it for up to 12 steps, towards 0.12 eV/Å. Atoms tagged 0 stayed where the potentials put them, and those tagged 2 moved as one body. The undoped stacks' and crystalline oxides' values were calculated beforehand in the DFT code, with the same PAW files. A threshold shift is the vacuum step of a blank, which is the same stack with a layer of HfO₂, less this stack's.", "check_against_measurements": "This method missed its check: for six elements, differences between mean shifts were 0.32 V off, where 0.25 was allowed and predicting no change gives 0.44. That supports a large change's direction, and not its size. The other quantities are unchecked. Measured with Sc alone, in other stacks: −0.05 V for a whole film of its oxide, with fixed charge taken out (Adachi et al., ECS Transactions 11(4), 157, 2007). No measured shift was compared for Zr.", "limits": "There is no silicon channel, gate metal or fixed charge, and the layer was put at the interface by hand. The potentials have no explicit long-range electrostatics. PET-MAD's energies favour large dipoles more than r²SCAN's do, so it probably exaggerates differences between layers. The slab's free faces can set its gap. The melt's height is fixed by an assumed volume for each oxide, which the added thickness mostly repeats.", "note": "This is one small glass. Its step scatters from glass to glass by 0.6 to 1.2 V, depending on the layer, so only the mean of many is a prediction. A state's shares are as the DFT code divides it among the atoms, and another division would give other shares.", "zero_of_the_shifts": "The blank only adds HfO₂ to HfO₂, which should shift nothing, yet its vacuum step lies 0.26 ± 0.05 V from that of the stack with no layer, for an unknown cause. So the zero of these shifts is unsure by about that much, and those from the blank were mostly more negative than the measured ones. This layer's mean shift is negative from the blank and positive from the stack with no layer, so the calculation doesn't show which way it moves a threshold.", "threshold_shift_of_all_cells_V": {"mean": -0.124, "standard_error": 0.065, "cells": 127, "mean_from_the_stack_with_no_layer": 0.14}, "r2SCAN": {"vacuum_step_hafnia_less_silica_eV": 0.626, "slab_gap_eV": 4.045, "highest_filled_state_shares": {"Si": 0.0, "O": 0.95, "Hf": 0.05, "Sc": 0.0, "Zr": 0.0}, "lowest_empty_state_shares": {"Si": 0.01, "O": 0.32, "Hf": 0.24, "Sc": 0.41, "Zr": 0.02}, "threshold_shift_V": -1.022, "largest_force_left_eV_per_angstrom": 0.114, "dopants": {"Sc": {"effective_coordination_number": 5.02, "oxygen_bond_angstrom": 2.087, "share_of_its_oxygens_on_Si": 0.44, "share_of_its_oxygens_on_Hf": 0.76}, "Zr": {"effective_coordination_number": 4.47, "oxygen_bond_angstrom": 2.025, "share_of_its_oxygens_on_Si": 0.4, "share_of_its_oxygens_on_Hf": 0.5}}, "Si_O_Si_bridges": 38, "oxygens_on_one_Si": 19, "O_O_bonds": 0}, "structure_from_the_learned_potentials": {"cell_angstrom": [10.5, 10.5, 30.0], "elements": "Si O O Si Si Si Si O O Si Si O Si O O O O O O Si O O Si O O O O Si O Si O Si O O O O O O Si O O O Si O Si O Si Si O Si O Si Si O O Si O O O O O O O Si O Si O O O O O O O O O O Hf O O O O O O Hf Hf O Hf Hf Hf Hf O Hf O O Hf Hf Hf O O O O O O Hf Hf O O O O O O O Hf O O Hf O O O O O Hf O Hf O O O O O O O Hf O Hf O Hf Hf O O O Hf O Hf Hf Sc O Sc O Zr O O Sc Sc O O O Sc O O Zr Sc O O O O", "tags": "111001111100101010001101100110101000101010111000011100101001101101110101111211211211111112111211211121221121112122111221211122121221121121112211111111111111111111111", "positions_angstrom": [[1.518, 7.088, 11.823], [4.385, 5.232, 10.591], [3.103, 7.264, 12.168], [3.596, 3.694, 6.769], [5.059, 10.08, 8.588], [6.893, 6.12, 13.448], [10.317, 5.558, 18.203], [9.555, 9.699, 12.514], [8.494, 3.803, 10.676], [4.074, 5.948, 12.044], [6.963, 6.134, 8.356], [6.933, 4.547, 8.646], [10.041, 9.32, 11.018], [4.485, 0.013, 5.378], [1.517, 3.741, 15.887], [4.47, 0.942, 7.892], [0.64, 6.724, 13.149], [0.477, 1.61, 8.036], [4.698, 9.013, 7.441], [1.615, 8.083, 7.227], [2.772, 2.42, 13.684], [10.08, 5.727, 9.501], [4.222, 6.594, 6.721], [10.338, 1.014, 15.286], [6.858, 6.364, 15.033], [10.227, 4.294, 7.378], [6.672, 10.283, 8.755], [5.049, 9.781, 11.504], [5.282, 3.078, 13.016], [5.058, 1.201, 6.375], [6.69, 3.826, 16.734], [3.952, 9.093, 5.977], [10.173, 0.02, 9.923], [4.401, 7.62, 5.441], [2.312, 8.982, 6.018], [0.42, 6.954, 7.155], [4.217, 6.183, 17.696], [8.428, 6.353, 7.653], [4.263, 3.731, 9.944], [5.656, 6.439, 7.464], [0.904, 8.423, 11.166], [4.059, 3.789, 8.316], [6.096, 2.196, 11.951], [3.289, 2.795, 10.792], [7.454, 3.38, 9.59], [4.502, 2.638, 5.924], [7.608, 0.792, 7.856], [0.862, 3.185, 7.853], [8.03, 2.126, 8.728], [7.486, 7.811, 11.027], [4.102, 3.83, 15.289], [0.672, 4.83, 10.284], [9.959, 5.845, 7.894], [2.048, 3.235, 6.752], [8.882, 8.344, 10.427], [10.395, 0.1, 8.289], [6.894, 6.872, 9.829], [1.39, 3.783, 9.279], [3.802, 5.15, 6.12], [4.394, 9.643, 9.989], [5.387, 0.852, 11.58], [8.996, 0.065, 7.427], [7.492, 4.707, 13.087], [3.926, 3.581, 13.719], [0.916, 9.347, 8.028], [7.284, 2.437, 16.102], [5.928, 3.039, 10.396], [4.225, 9.461, 12.808], [6.688, 1.162, 6.54], [8.256, 2.611, 14.786], [2.917, 7.122, 7.636], [7.872, 7.194, 12.56], [4.045, 9.988, 20.998], [7.274, 7.919, 17.258], [10.168, 4.27, 14.275], [6.822, 0.27, 24.622], [9.035, 3.562, 12.643], [8.993, 10.171, 20.09], [8.752, 6.046, 22.982], [4.057, 2.287, 20.542], [4.06, 0.378, 18.605], [10.016, 4.005, 22.24], [7.046, 10.214, 18.268], [8.343, 1.293, 19.033], [2.65, 9.103, 19.643], [0.714, 8.89, 14.782], [3.007, 4.88, 16.775], [8.54, 8.555, 18.856], [0.281, 2.436, 21.318], [5.35, 5.846, 23.491], [9.106, 7.56, 20.781], [5.624, 2.348, 21.777], [1.536, 1.405, 17.342], [3.663, 9.437, 23.45], [5.598, 10.134, 19.754], [10.408, 5.977, 21.614], [7.689, 7.624, 22.276], [6.267, 1.197, 15.936], [10.239, 1.894, 12.75], [4.395, 4.849, 19.924], [6.734, 4.847, 24.465], [0.36, 4.003, 11.615], [0.454, 7.547, 22.746], [5.582, 9.888, 23.431], [2.708, 1.825, 18.967], [6.667, 8.368, 20.262], [7.496, 2.712, 22.532], [6.14, 6.253, 21.653], [8.485, 1.973, 17.157], [2.721, 6.52, 15.499], [2.074, 2.509, 22.366], [1.722, 3.321, 19.949], [2.826, 0.581, 22.194], [6.148, 7.916, 23.602], [0.904, 8.423, 20.114], [7.744, 5.956, 16.833], [3.475, 7.53, 20.908], [6.468, 0.302, 21.814], [4.708, 4.133, 22.468], [6.631, 5.606, 18.635], [3.596, 6.577, 23.994], [3.012, 4.132, 21.307], [10.489, 5.286, 19.75], [0.759, 10.104, 16.438], [8.631, 9.303, 22.893], [9.975, 0.838, 22.337], [5.002, 8.89, 15.763], [8.987, 2.433, 24.571], [1.748, 0.549, 20.297], [1.923, 5.672, 21.959], [4.543, 1.323, 23.018], [5.238, 6.722, 19.797], [1.848, 0.298, 12.118], [8.264, 0.962, 23.452], [3.745, 3.158, 17.705], [10.278, 9.314, 21.595], [8.389, 4.089, 23.667], [9.649, 2.475, 19.731], [9.686, 9.652, 17.575], [6.559, 2.128, 19.679], [2.546, 7.705, 22.749], [1.541, 9.636, 22.498], [3.687, 7.905, 16.784], [0.662, 5.792, 15.027], [8.96, 0.751, 13.786], [9.287, 6.816, 18.096], [2.831, 2.006, 15.829], [5.446, 6.357, 12.75], [6.724, 9.662, 16.228], [1.204, 5.798, 17.382], [9.488, 6.713, 15.42], [9.449, 8.201, 14.044], [2.455, 9.671, 13.593], [9.438, 4.566, 17.197], [7.615, 1.934, 12.365], [8.124, 9.579, 14.777], [10.088, 2.904, 15.939], [1.726, 5.951, 10.708], [4.567, 8.434, 18.746], [1.646, 2.157, 11.999], [5.616, 3.805, 18.596], [2.634, 0.135, 15.301], [3.292, 4.843, 12.949], [6.438, 8.954, 11.406], [2.157, 8.906, 17.594]]}, "structure_after_r2SCAN": {"cell_angstrom": [10.5, 10.5, 30.0], "elements": "Si O O Si Si Si Si O O Si Si O Si O O O O O O Si O O Si O O O O Si O Si O Si O O O O O O Si O O O Si O Si O Si Si O Si O Si Si O O Si O O O O O O O Si O Si O O O O O O O O O O Hf O O O O O O Hf Hf O Hf Hf Hf Hf O Hf O O Hf Hf Hf O O O O O O Hf Hf O O O O O O O Hf O O Hf O O O O O Hf O Hf O O O O O O O Hf O Hf O Hf Hf O O O Hf O Hf Hf Sc O Sc O Zr O O Sc Sc O O O Sc O O Zr Sc O O O O", "tags": "111001111100101010001101100110101000101010111000011100101001101101110101111211211211111112111211211121221121112122111221211122121221121121112211111111111111111111111", "positions_angstrom": [[1.673, 7.128, 11.659], [4.532, 5.261, 10.51], [3.258, 7.325, 11.974], [3.596, 3.694, 6.769], [5.059, 10.08, 8.588], [7.038, 6.156, 13.332], [10.536, 5.555, 18.043], [9.739, 9.659, 12.435], [8.594, 3.821, 10.612], [4.228, 6.013, 11.94], [6.963, 6.134, 8.356], [6.933, 4.547, 8.646], [10.164, 9.308, 10.93], [4.485, 0.013, 5.378], [1.724, 3.762, 15.775], [4.47, 0.942, 7.892], [0.833, 6.773, 13.009], [0.477, 1.61, 8.036], [4.698, 9.013, 7.441], [1.615, 8.083, 7.227], [2.853, 2.492, 13.568], [10.117, 5.762, 9.495], [4.222, 6.594, 6.721], [10.561, 1.02, 15.1], [7.046, 6.424, 14.907], [10.227, 4.294, 7.378], [6.672, 10.283, 8.755], [5.172, 9.77, 11.472], [5.368, 3.098, 12.91], [5.058, 1.201, 6.375], [6.911, 3.834, 16.543], [3.952, 9.093, 5.977], [10.228, 0.071, 9.912], [4.401, 7.62, 5.441], [2.312, 8.982, 6.018], [0.42, 6.954, 7.155], [4.465, 6.196, 17.529], [8.428, 6.353, 7.653], [4.355, 3.752, 9.917], [5.656, 6.439, 7.464], [1.047, 8.447, 10.979], [4.059, 3.789, 8.316], [6.178, 2.178, 11.885], [3.37, 2.84, 10.756], [7.506, 3.396, 9.578], [4.502, 2.638, 5.924], [7.608, 0.792, 7.856], [0.862, 3.185, 7.853], [8.03, 2.126, 8.728], [7.61, 7.846, 10.949], [4.267, 3.863, 15.148], [0.73, 4.879, 10.264], [9.959, 5.845, 7.894], [2.048, 3.235, 6.752], [8.996, 8.36, 10.307], [10.395, 0.1, 8.289], [6.936, 6.906, 9.799], [1.39, 3.783, 9.279], [3.802, 5.15, 6.12], [4.447, 9.598, 9.992], [5.437, 0.854, 11.503], [8.996, 0.065, 7.427], [7.576, 4.714, 12.993], [4.02, 3.631, 13.588], [0.916, 9.347, 8.028], [7.508, 2.442, 15.932], [5.994, 3.033, 10.354], [4.41, 9.413, 12.797], [6.688, 1.162, 6.54], [8.487, 2.627, 14.621], [2.917, 7.122, 7.636], [8.036, 7.193, 12.439], [4.296, 9.982, 20.799], [7.493, 7.919, 17.122], [10.366, 4.269, 14.166], [7.095, 0.257, 24.434], [9.144, 3.579, 12.596], [9.249, 10.168, 19.916], [9.025, 6.033, 22.794], [4.33, 2.273, 20.356], [4.315, 0.386, 18.4], [10.289, 3.993, 22.052], [7.29, 10.238, 18.1], [8.597, 1.295, 18.868], [2.884, 9.095, 19.463], [0.927, 8.881, 14.673], [3.223, 4.906, 16.654], [8.773, 8.546, 18.71], [0.553, 2.427, 21.133], [5.623, 5.833, 23.303], [9.369, 7.55, 20.604], [5.893, 2.349, 21.599], [1.739, 1.426, 17.188], [3.936, 9.424, 23.262], [5.837, 10.118, 19.561], [10.677, 5.964, 21.441], [7.962, 7.611, 22.088], [6.512, 1.194, 15.744], [10.315, 1.876, 12.536], [4.635, 4.847, 19.736], [7.008, 4.834, 24.278], [0.457, 4.11, 11.623], [0.728, 7.534, 22.558], [5.855, 9.876, 23.243], [2.969, 1.82, 18.797], [6.924, 8.357, 20.061], [7.769, 2.7, 22.344], [6.395, 6.248, 21.456], [8.708, 1.981, 16.984], [2.945, 6.529, 15.354], [2.347, 2.496, 22.178], [1.99, 3.325, 19.77], [3.1, 0.568, 22.006], [6.421, 7.904, 23.414], [1.137, 8.421, 19.906], [7.966, 5.958, 16.682], [3.729, 7.529, 20.712], [6.741, 0.289, 21.626], [4.981, 4.12, 22.28], [6.876, 5.591, 18.472], [3.869, 6.564, 23.806], [3.279, 4.121, 21.136], [10.733, 5.264, 19.579], [0.98, 10.122, 16.306], [8.904, 9.29, 22.705], [10.248, 0.825, 22.149], [5.212, 8.915, 15.597], [9.26, 2.42, 24.383], [2.008, 0.546, 20.114], [2.196, 5.659, 21.771], [4.816, 1.31, 22.83], [5.488, 6.719, 19.614], [2.015, 0.305, 12.024], [8.537, 0.949, 23.264], [3.981, 3.164, 17.536], [10.543, 9.312, 21.424], [8.662, 4.076, 23.479], [9.943, 2.445, 19.531], [9.897, 9.66, 17.394], [6.844, 2.178, 19.501], [2.819, 7.692, 22.561], [1.814, 9.623, 22.31], [3.922, 7.92, 16.618], [0.89, 5.79, 14.889], [9.12, 0.74, 13.669], [9.507, 6.809, 17.94], [3.046, 2.03, 15.697], [5.598, 6.44, 12.635], [6.934, 9.649, 16.087], [1.412, 5.828, 17.218], [9.704, 6.689, 15.285], [9.647, 8.193, 13.957], [2.611, 9.662, 13.503], [9.656, 4.556, 17.053], [7.696, 1.93, 12.276], [8.334, 9.57, 14.652], [10.329, 2.903, 15.816], [1.849, 5.977, 10.556], [4.81, 8.444, 18.556], [1.731, 2.15, 11.896], [5.864, 3.799, 18.424], [2.849, 0.167, 15.155], [3.429, 4.932, 12.854], [6.605, 9.022, 11.346], [2.396, 8.934, 17.418]]}, "run_times": ["melt and quench of 2 cells with the learned potential PET-MAD, 64 runs (165 atoms): 1,986 to 4,777 s each on 4 vCPUs (AMD EPYC, Intel Xeon).", "r²SCAN relaxation, 128 runs (165 atoms): 116 to 967 s each on 16 vCPUs (AMD EPYC, Intel Xeon).", "HSE06 single point, 4 runs (165 atoms): 430 to 681 s each on 16 vCPUs (AMD EPYC)."]}